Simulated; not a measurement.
{"formula": "Na2SrP2S6·8H2O", "space_group": "C2/c", "property": "Bader charges", "method": {"name": "r²SCAN+rVV10, with Bader's analysis of the density", "program": "our DFT code", "known_error": "In our tests on over 100 crystals, our DFT code's and VASP's mean charges of an element differed by 0.01 e in the median, and by about 0.3 e at most, in perchlorates, where our DFT code's match a calculation with all the electrons."}, "notes": ["A Bader charge is not an oxidation state: in a salt it's usually smaller, and in an alloy it also counts how the atoms share the space.", "Our own script averages the atoms' charges, and gives any maximum of the density on a bond between two like atoms of a non-metal or metalloid to those atoms.", "The remaining notes are on the crystal's structure and ground state.", "The gap in r²SCAN+rVV10 is typically 20 to 30% too narrow, by our tests."], "structure": {"cell": {"a": 14.652, "b": 9.267, "c": 14.115, "beta": 115.15}, "sites": [["Na", "4c", 0.25, 0.25, 0], ["Na", "4e", 0, 0.1785, 0.25], ["Sr", "4e", 0, 0.7444, 0.25], ["H", "8f", 0.0512, 0.0108, 0.9212], ["H", "8f", 0.042, 0.3117, 0.9801], ["H", "8f", 0.0654, 0.0259, 0.6249], ["H", "8f", 0.0892, 0.4417, 0.9501], ["H", "8f", 0.1408, 0.4469, 0.6944], ["H", "8f", 0.1488, 0.4867, 0.2959], ["H", "8f", 0.2043, 0.069, 0.8291], ["H", "8f", 0.2227, 0.2146, 0.7841], ["P", "8f", 0.201, 0.2371, 0.5431], ["O", "8f", 0.0088, 0.0303, 0.6444], ["O", "8f", 0.0865, 0.3352, 0.9463], ["O", "8f", 0.0991, 0.4733, 0.7303], ["O", "8f", 0.1894, 0.1729, 0.8253], ["S", "8f", 0.0679, 0.3274, 0.4497], ["S", "8f", 0.1891, 0.0221, 0.5647], ["S", "8f", 0.2214, 0.1636, 0.3168]], "relaxed_in": "r²SCAN+rVV10", "starting_structure": "a measured one from the Crystallography Open Database"}, "values": {"mean_charges_e": {"Na": 0.89, "Sr": 1.7, "H": 0.59, "P": 1.38, "O": -1.26, "S": -0.94}, "mean_basin_volumes_Å3": {"Na": 9.2, "Sr": 16.6, "H": 2.2, "P": 11.1, "O": 18.5, "S": 31.8}}, "ground_state": {"method": "r²SCAN+rVV10", "program": "our DFT code", "energy_above_hull_meV_per_atom": 15, "magnetic_order": "none"}, "run_times": {"this_property": ["Our DFT code, r²SCAN+rVV10 single point with Bader charges (70 atoms, 63 k-points): 46 s on 16 vCPUs (AMD EPYC)."]}}